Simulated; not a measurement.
{"formula": "NH4PO2F2", "space_group": "Pnma", "property": "relaxed structure and formation energy", "method": {"name": "r²SCAN+rVV10", "program": "dft", "known_error": "On molecular and organic crystals with hydrogen in our tests, none with a Hubbard U, it put 14 formation energies 0.1 eV per atom below their measured enthalpies, and made volumes 5% too small, on average. Its competing phases and elements may have used any of our builds. Put on one zero, their energies agreed within 0.13 meV per atom in nine of ten, but about one magnetic run in fifty ended in another state."}, "notes": ["The hull is built from a list of measured and predicted phases of these elements, in the same method. Most of those were relaxed by a learned potential and then loosely by DFT, which in a few left the potential's cell as it was.", "The formation energy leaves out zero-point energy, which matters with so much hydrogen, and in our tests those of compounds rich in N–H bonds lay 0.06 to 0.19 eV per atom below their measured enthalpies.", "The cohesive energy is relative to free atoms, and not to free molecules.", "A label such as H1 counts that element's sites, in the structure's order.", "Our list of phases has no other structure of this formula, so none was compared.", "In a crystal of molecules, the gap in r²SCAN+rVV10 was typically 35 to 45% narrower than by G₀W₀ in our tests."], "values": {"formation_energy_eV_per_atom": -1.595, "energy_above_hull_meV_per_atom": 0, "cohesive_energy_eV_per_atom": 4.11, "band_gap_eV": 6.1, "gap_is_direct": false, "least_direct_gap_eV": 6.16, "density_g_per_cm3": 2.06, "volume_Å3_per_atom": 9.59, "magnetic_order": "none", "dimensions_of_bonding": 0, "is_polar": false, "nearest_neighbours_Å": {"N–H": 1.02, "P–O": 1.48, "P–F": 1.56}, "neighbours": {"N": "4 H (2 at 1.02 and 2 at 1.04 Å)", "H1 and H2": "1 N at 1.02 Å, facing 2 O at 2.28 to 2.31 Å (N–H···O 122 to 143°)", "H3": "1 N at 1.04 Å, facing 1 O at 1.75 Å (N–H···O 165°)", "P": "2 O at 1.48 Å and 2 F at 1.56 and 1.57 Å", "O": "1 P at 1.48 Å", "F1 and F2": "1 P at 1.56 to 1.57 Å"}, "lowest_mixture_of_other_formulas": [{"formula": "NH4HPO3F", "space_group": "P-1", "share_of_atoms": 0.367, "formation_energy_eV_per_atom": -1.442, "structure_is_from": "the Materials Project"}, {"formula": "PNH3F5", "space_group": "P2_1/c", "share_of_atoms": 0.333, "formation_energy_eV_per_atom": -1.989, "structure_is_from": "the Materials Project"}, {"formula": "(NH4)4P4O12", "space_group": "Cmce", "share_of_atoms": 0.3, "formation_energy_eV_per_atom": -1.334, "structure_is_from": "the Materials Project"}], "energy_above_that_mixture_meV_per_atom": -3}, "structure": {"cell": {"a": 7.666, "b": 6.474, "c": 7.73}, "sites": [["N", "4c", 0.1152, 0.25, 0.1404], ["H", "4c", 0.1384, 0.25, 0.0103], ["H", "4c", 0.2311, 0.25, 0.2046], ["H", "8d", 0.0431, 0.1205, 0.1734], ["P", "4c", 0.1228, 0.25, 0.6718], ["O", "8d", 0.1219, 0.052, 0.7673], ["F", "4c", 0.2807, 0.25, 0.5434], ["F", "4c", 0.4734, 0.25, 0.9661]], "relaxed_in": "r²SCAN+rVV10", "before_relaxation": {"source": "a measured one from the Crystallography Open Database", "space_group": "Pnma", "cell": {"a": 8.13, "b": 6.43, "c": 7.86}, "sites": [["N", "4c", 0.129, 0.25, 0.143], ["H", "4c", 0.13, 0.25, 0.04], ["H", "4c", 0.22, 0.25, 0.17], ["H", "8d", 0.08, 0.15, 0.19], ["P", "4c", 0.1073, 0.25, 0.6777], ["O", "8d", 0.111, 0.0575, 0.7708], ["F", "4c", 0.2446, 0.25, 0.5477], ["F", "4c", 0.462, 0.25, 0.9435]]}}, "measured": ["Measured at an unlisted temperature: a = 8.130 Å, b = 6.430 Å and c = 7.860 Å (Harrison and Trotter, Journal of the Chemical Society A: Inorganic, Physical, Theoretical, page 1783, 1969; COD 1527486). The relaxed volume is 6.6% smaller. In the measured cell, the relaxed fractional coordinates put every atom but H within 0.30 Å of its measured place, and every H within 0.38 Å. A measured place of H is often rough, above all where it was found with X-rays, which hardly see H and put it too near the atom that it is bonded to. One P atom's 2 nearest F in the measured crystal lie at a mean of 1.52 Å, and in the relaxed one the same atoms lie at a mean of 1.56 Å. One P atom's 2 nearest O in the measured crystal lie at a mean of 1.44 Å, and in the relaxed one the same atoms lie at a mean of 1.48 Å. Either the calculation or the measurement may be at fault, since published coordinates are often much less sure than the cell."], "notes_on_the_results": {"notes": ["DFT reaches this structure both by itself and after a learned potential has taken the relaxation's first steps. No distortion of lower symmetry was looked for, except any that an order of spins or orbitals brings, so the crystal may be unstable against one.", "Its volume ends 7% smaller than in the measured structure from which it began. The calculation leaves out thermal and zero-point expansion.", "The strongest bonds, judged by their lengths, form separate NH₄ and PO₂F₂ groups, and the shortest contact between those is H–O at 1.75 Å. Between atoms other than H it is N–O at 2.76 Å.", "The formation energy is relative to N₂ molecules, H₂ molecules, black P (measured enthalpies usually start from red P or else from white P, which lies higher), O₂ molecules and F₂ molecules.", "The relaxed crystal is itself among the listed phases, one from the Materials Project, and the Materials Project or the COD lists a sample in its space group.", "No moments survive from a start with parallel spins.", "The band gap is indirect, from the zone-boundary point k = (0.5, 0, 0.5) to Γ. The least direct gap lies at Γ. Here k is in the reciprocal axes of the conventional cell."]}, "run_times": {"relaxation_and_ground_state": ["The learned potential PET-MAD, first guess at the structure, which DFT may not use (40 atoms): 38 s on 4 vCPUs (Intel Xeon).", "r²SCAN+rVV10 single point, 2 runs (40 atoms, 24 k-points, spin-polarised): 8 to 14 s each on 16 vCPUs (AMD EPYC).", "r²SCAN+rVV10 relaxation, 4 runs (40 atoms): from 11 s (3×3×3 k-mesh, 4 steps) to 20 s (24 k-points, 11 steps) on 16 vCPUs (AMD EPYC), summing to 58 s.", "r²SCAN+rVV10 single point with band energies, 2 runs (40 atoms, 36 k-points): 6 s (bands at 8 k-points) and 8 s (bands at 35 k-points) on 16 vCPUs (AMD EPYC).", "Together these used 28 vCPU-minutes."]}}